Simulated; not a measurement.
{"formula": "NbRu", "space_group": "P4/mmm", "property": "surface energy and work function", "of": {"face": "(1 0 0)", "termination": "half a plane of Ru, with Nb at 1.61 Å beneath it as cut"}, "method": {"name": "r²SCAN on a slab", "program": "dft"}, "notes": ["The cut leaves half of one plane on each side, and a face that ends in a whole plane can have very different values.", "The slab is bare and stoichiometric. A learned potential (PET-OMat) chose its cut and starting positions, from which r²SCAN relaxed it, with its middle held."], "caution": "Some of these results are doubtful; see the notes after them.", "values": {"surface_energy_J_per_m2": null, "work_function_eV": null}, "structure": {"cell": {"a": 3.22, "c": 3.05}, "sites": [["Nb", "1a", 0, 0, 0], ["Ru", "1d", 0.5, 0.5, 0.5]], "relaxed_in": "r²SCAN", "starting_structure": "a calculated one from the Materials Project", "slab": {"atoms": 32, "thickness_A": 12.9, "surface_cell": {"a": 3.22, "b": 12.2, "gamma": 90.0}}}, "ground_state": {"method": "r²SCAN", "program": "dft", "energy_above_hull_meV_per_atom": 94, "magnetic_order": "ferromagnetic"}, "notes_on_the_results": {"notes": ["The slab, or the cell that it's set against, may not have kept the crystal's state of spins and orbitals. So its figures are unreliable, and none is given as a value.", "The cut breaks 40.7 Nb–Ru (2.74 Å), 15.3 Ru–Ru (3.05 to 3.22 Å) and 10.2 Nb–Nb (3.22 Å) bonds per nm², for the two new faces together.", "The remaining notes are on the crystal's structure and ground state.", "The crystal's relaxation began in space group Pm-3m with 2 atoms in the primitive cell, and didn't keep that symmetry.", "The crystal lies 94 meV per atom above another structure of this formula, one built by analogy with a form of Nb₅VRu₆, in space group Immm.", "DFT often gives a metal weak moments that the real one lacks, so this one's may not be real.", "The ground state leaves out spin–orbit coupling, which is strong on Ru, and can change or remove the moments, and with them the order and any gap."], "on_the_method": {"known_error": "None applies, since it gives no value."}}, "run_times": {"this_property": ["The learned potential PET-OMat, first guess at the structure, which DFT may not use (8 atoms): 8 s on 4 vCPUs (AMD EPYC).", "The learned potential PET-OMat, screening and relaxations of candidate slabs, 3 runs (at most 96 atoms): from 27 s (1 face) to 2.0 min (12 faces) on 16 vCPUs (AMD EPYC), summing to 3.3 min.", "r²SCAN relaxation in a fixed cell, 7 runs (spin-polarised, cell with vacuum): from 14 s (8 atoms, 144 k-points, 4 steps) to 2.9 min (32 atoms, 36 k-points, 5 steps) on 16 vCPUs (AMD EPYC), summing to 10 min.", "r²SCAN single point, 8 runs: from 11 s (8 atoms, 1,734 k-points, spin-polarised) to 1.9 min (32 atoms, 85 k-points, spin-polarised, cell with vacuum) on 16 vCPUs (AMD EPYC), summing to 4.6 min.", "r²SCAN single point, 2 runs (8 atoms): 32 s (289 k-points, spin-polarised, cell with vacuum) and 70 s (1,740 k-points) on 4 vCPUs (AMD EPYC).", "Together these used 4.9 vCPU-hours.", "These runs were for 5 cuts of its faces together."]}}